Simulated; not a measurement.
{"formula": "YScO3", "space_group": "Pnma", "property": "lattice thermal conductivity", "of": {"temperature_K": 600}, "method": {"name": "the phonons' Boltzmann equation with three-phonon, four-phonon and isotope scattering, and wave-like tunnelling between branches, on forces from r²SCAN", "program": "The DFT code, phono3py 4.13 and FourPhonon 1.3, with our own scripts for the force constants", "known_error": "In our test of r²SCAN near 300 K on 7 crystals with such strongly damped phonons, it was typically a factor of 1.4 from the measured value, and mostly too low."}, "notes": ["The crystal is taken as perfectly ordered, and any mixing of its elements on one kind of site, as in a solid solution, would usually lower the conductivity, and greatly if their masses differ widely.", "The conductivity is a mean over directions, for the perfect lattice as it is at 0 K, whether or not that survives to this temperature.", "The force constants were fitted to the forces in 70 randomly displaced supercells, with Born charges found by perturbation theory with r²SCAN.", "The strongest bonds set the cubic forces' share, which says little of a loosely held atom.", "The carriers' medians are weighted by the heat that each mode carries, and that of the free path needn't be the product of the other two. These medians follow whichever modes still carry the heat, so more scattering can raise them.", "Branches are counted from the lowest at each wavevector.", "The phonons' mesh has 315 wavevectors, and a listed mode's share of the heat is that of all its equivalent wavevectors together. The modes nearest Γ also stand for the longer waves that the mesh misses, so their shares, and those of the lowest frequencies, depend on the mesh. The four-phonon rates are sampled at random, so the lifetime and share of a mode that is scattered mostly that way can be far off.", "Tunnelling between branches is in the conductivity, and is left out of the shares of the heat and of the medians. Tunnelling isn't calculated again for any figure in grains, with one isotope or without four-phonon scattering.", "The grains' walls are taken to scatter every phonon.", "Wavevectors q are in the reciprocal axes of the conventional cell.", "The remaining notes are on the crystal's structure and ground state.", "The gap in r²SCAN is typically 20 to 30% too narrow, by our tests."], "caution": "Some of these results are doubtful; see the notes after them.", "structure": {"cell": {"a": 5.712, "b": 7.912, "c": 5.42}, "sites": [["Y", "4c", 0.0631, 0.25, 0.4801], ["Sc", "4a", 0, 0, 0], ["O", "4c", 0.4433, 0.25, 0.6294], ["O", "8d", 0.194, 0.5678, 0.6912]], "relaxed_in": "r²SCAN", "starting_structure": "a calculated one from the Materials Project"}, "values": {"conductivity_W_per_m_K": 2.1, "conductivity_by_axis_W_per_m_K": {"a": 2.1, "b": 2.1, "c": 2.1}, "isotopically_pure_conductivity_W_per_m_K": 2.1, "conductivity_in_100_nm_grains_W_per_m_K": 1.9, "lattice_thermal_diffusivity_mm2_per_s": 0.65, "isochoric_heat_capacity_MJ_per_m3_K": 3.17, "heat_carriers": {"median_free_path_nm": 8.5, "median_speed_km_per_s": 3.4, "median_lifetime_ps": 2.1, "percent_of_heat_capacity_that_carries_half_the_heat": 0.44}, "frequency_below_which_heat_is_carried_cm-1": {"50%": 72, "90%": 364}, "percent_of_heat_by_frequency_cm-1": {"0 to 50": 25, "50 to 100": 39, "100 to 150": 6, "150 to 200": 5, "200 to 250": 4, "250 to 300": 6, "300 to 350": 3, "350 to 400": 4, "400 to 450": 3, "over 450": 5}, "percent_of_heat_by_branch": {"1": 16, "2": 24, "3": 23, "4": 2, "5": 1, "6": 1, "7 to 60": 33}, "modes_that_carry_the_most_heat": [{"branch": 3, "at": "q = (0, 0, 1/9)", "equivalent_wavevectors": 2, "frequency_cm-1": 53, "speed_km_per_s": 7.6, "lifetime_ps": 7.9, "percent_of_heat": 5.7}, {"branch": 3, "at": "q = (1/7, 0, 0)", "equivalent_wavevectors": 2, "frequency_cm-1": 69, "speed_km_per_s": 7.8, "lifetime_ps": 5.5, "percent_of_heat": 5.6}, {"branch": 1, "at": "q = (0, 1/5, 0)", "equivalent_wavevectors": 2, "frequency_cm-1": 34, "speed_km_per_s": 4.0, "lifetime_ps": 18, "percent_of_heat": 4.7}, {"branch": 2, "at": "q = (1/7, 0, 1/9)", "equivalent_wavevectors": 4, "frequency_cm-1": 47, "speed_km_per_s": 4.1, "lifetime_ps": 8.6, "percent_of_heat": 3.8}, {"branch": 2, "at": "q = (1/7, 1/5, 1/9)", "equivalent_wavevectors": 8, "frequency_cm-1": 57, "speed_km_per_s": 3.9, "lifetime_ps": 4.9, "percent_of_heat": 3.5}, {"branch": 2, "at": "q = (1/7, 0, 0)", "equivalent_wavevectors": 2, "frequency_cm-1": 38, "speed_km_per_s": 4.5, "lifetime_ps": 10, "percent_of_heat": 3.5}, {"branch": 2, "at": "q = (0, 1/5, 0)", "equivalent_wavevectors": 2, "frequency_cm-1": 39, "speed_km_per_s": 4.5, "lifetime_ps": 8.4, "percent_of_heat": 2.9}, {"branch": 3, "at": "q = (1/7, 1/5, 0)", "equivalent_wavevectors": 4, "frequency_cm-1": 91, "speed_km_per_s": 6.7, "lifetime_ps": 2.2, "percent_of_heat": 2.7}], "heat_capacity_weighted_anharmonic_linewidth_percent_of_frequency": 7.6, "cubic_forces_at_classical_thermal_displacements_percent_of_harmonic": 19, "four_phonon_percent_of_heat_carrying_phonons_scattering": 24, "tunnelling_percent_of_conductivity": 38}, "ground_state": {"method": "r²SCAN", "program": "dft", "energy_above_hull_meV_per_atom": 15, "magnetic_order": "none"}, "notes_on_the_results": {"notes": ["The conductivity would be 26% higher without four-phonon scattering, and unchanged in the relaxation-time approximation.", "Our own correction for the longest sound waves, which phono3py's mesh samples poorly, gives 11% of the conductivity.", "At 600 K its phonons are strongly damped. Heat then also shifts their frequencies, which is left out, and can change the value by a third or more.", "A separate calculation of its harmonic spectrum, by frozen waves, found no imaginary mode at its own wavevectors."]}, "run_times": {"this_property": ["Drawing of randomly displaced supercells: 1 s on 4 vCPUs (AMD EPYC).", "r²SCAN single point, 68 runs: from 9 s (60 atoms, 2×2×2 k-mesh) to 35 s (100 atoms, 2×2×2 k-mesh) on 16 vCPUs (AMD EPYC), summing to 22 min.", "r²SCAN single point, 6 runs (60 atoms, 6 k-points): 36 to 43 s each on 4 vCPUs (AMD EPYC), summing to 4.1 min.", "r²SCAN DFPT permittivity and Born charges with their ground state (20 atoms, 36 k-points, 144-point k-mesh for the field's response in a reduced basis): 2.4 min on 16 vCPUs (Intel Xeon).", "phono3py and FourPhonon, phonon Boltzmann transport with three-phonon scattering and randomly sampled four-phonon processes, after a fit of force constants to given forces (20 atoms, 315 three-phonon q-points): 4.4 min on 16 vCPUs (AMD EPYC).", "Together these used 8.1 vCPU-hours."]}}